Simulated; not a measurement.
{"formula": "V2MoZn", "space_group": "P4/mmm", "property": "Bader charges", "method": {"name": "r²SCAN, with Bader's analysis of the density", "program": "our DFT code", "known_error": "In our tests on over 100 crystals, our DFT code's and VASP's mean charges of an element differed by 0.01 e in the median, and by about 0.3 e at most, in perchlorates, where our DFT code's match a calculation with all the electrons."}, "notes": ["A Bader charge is not an oxidation state: in a salt it's usually smaller, and in an alloy it also counts how the atoms share the space.", "Our own script averages the atoms' charges, and gives any maximum of the density on a bond between two like atoms of a non-metal or metalloid to those atoms.", "Electrons between the atoms, as in an electride, count as an atom's unless the density has a maximum there.", "The remaining notes are on the crystal's structure and ground state.", "r²SCAN can give a metal moments that are too large, or that the real one lacks, and can choose the wrong order."], "structure": {"cell": {"a": 3.108, "c": 5.861}, "sites": [["V", "2g", 0, 0, 0.2417], ["Mo", "1c", 0.5, 0.5, 0], ["Zn", "1d", 0.5, 0.5, 0.5]], "relaxed_in": "r²SCAN", "starting_structure": "a calculated one from the Alexandria database"}, "values": {"mean_charges_e": {"V": 0.71, "Mo": -0.7, "Zn": -0.71}, "mean_basin_volumes_Å3": {"V": 11.4, "Mo": 17.9, "Zn": 15.9}}, "ground_state": {"method": "r²SCAN", "program": "our DFT code", "energy_above_hull_meV_per_atom": 67, "magnetic_order": "antiferromagnetic"}, "run_times": {"this_property": ["Our DFT code, r²SCAN single point with Bader charges (4 atoms, 3,600 k-points, spin-polarised): 98 s on 4 vCPUs (AMD EPYC)."]}}